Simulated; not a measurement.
{"formula": "VCo2Ni5", "space_group": "Fmm2", "property": "plasma frequency and Fermi velocity", "method": {"name": "r²SCAN", "program": "The DFT code and BoltzTraP2 26.3.1", "known_error": "In our tests on 28 metals, its plasma frequencies missed the measured ones by 13% in the median and were mostly too high, most of all in the magnets Fe and FeSn, at 1.7 and 2.6 times the measured."}, "notes": ["BoltzTraP2 interpolated the bands from 428 irreducible k-points. The sums over the Fermi surface are at 300 K, without spin–orbit coupling. The plasma frequency is Drude's, unscreened. All electrons are taken to have one mean free path λ, which isn't calculated. Correlations that make electrons heavier are left out.", "These are the figures of the magnetic order that is given, and can change much with that order.", "The remaining notes are on the crystal's structure and ground state.", "r²SCAN puts the magnetic metals Cr, Fe and Co too low in energy beside many of their compounds, so one that has been made can seem unstable, most of all where that element is among its competing phases.", "r²SCAN can give a metal moments that are too large, or that the real one lacks, and can choose the wrong order."], "structure": {"cell": {"a": 4.899, "b": 8.117, "c": 8.706}, "sites": [["V", "4a", 0, 0, 0], ["Co", "8c", 0, 0.252, 0.1599], ["Ni", "4a", 0, 0, 0.4969], ["Ni", "8b", 0.25, 0.25, 0.4087], ["Ni", "8d", 0.2485, 0, 0.2493]], "relaxed_in": "r²SCAN", "starting_structure": "a calculated one from the Alexandria database"}, "values": {"plasma_frequency_eV": 2.99, "rms_fermi_velocity_1e5_m_per_s": 1.91, "resistivity_times_mean_free_path_1e-16_ohm_m2": 13.1, "lowest_plasma_frequency_eV": 2.81, "highest_plasma_frequency_eV": 3.22, "resistivity_times_mean_free_path_along_best_axis_1e-16_ohm_m2": 11.7, "resistivity_times_mean_free_path_along_worst_axis_1e-16_ohm_m2": 14.7, "spin_polarisation_of_current_percent": 11}, "ground_state": {"method": "r²SCAN", "program": "dft", "energy_above_hull_meV_per_atom": 90, "magnetic_order": "ferrimagnetic"}, "notes_on_the_results": {"notes": ["The plasma frequency is 3.22 eV along c, 2.92 along a and 2.81 along b, with a root mean square of 2.99.", "The resistivity times λ is 11.7 × 10⁻¹⁶ Ω m² along c, 13.2 along a and 14.7 along b, with a harmonic mean of 13.1.", "The mean plasma frequency is 2.23 eV for the majority spin and 1.99 eV for the minority spin, which add in squares. In these sums the two spins have 0.15 and 0.86 states per eV and atom, with root-mean-square velocities of 3.65 and 1.38 × 10⁵ m/s. With one relaxation time, the current's spin polarisation is 11%, in favour of the majority spin."]}, "run_times": {"this_property": ["r²SCAN single point with band energies, 3 runs (8 atoms, 960 k-points, spin-polarised): from 25 s (bands at 320 k-points) to 55 s (bands at 428 k-points) on 16 vCPUs, summing to 1.9 min.", "BoltzTraP2, band interpolation and Boltzmann transport, 2 runs (8 atoms, 15 bands): 7 s (160 irreducible k-points) and 8 s (428 irreducible k-points) on 4 vCPUs (AMD EPYC).", "Together these used 32 vCPU-minutes."]}}